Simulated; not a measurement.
{"formula": "Co2MnSi", "space_group": "Fm-3m", "property": "pair of antisites", "of": {"defect": "Mn and Si on each other's sites", "charge": 0}, "method": {"name": "r²SCAN supercell, relaxed in a fixed cell", "program": "dft", "known_error": "It wasn't checked against measurement; in seven tests a larger cell changed it by up to 0.34 eV, and may change it by more where the two atoms aren't neighbours or leave their sites."}, "notes": ["Two nearby atoms of unlike elements, from among Co, Mn and Si, were exchanged in a ferromagnetic supercell of 64 atoms that repeats every 9.7 Å, and all atoms were relaxed in the fixed cell.", "The remaining notes are on the crystal's structure and ground state.", "r²SCAN can give a metal moments that are too large, or that the real one lacks, and can choose the wrong order."], "values": {"energy_to_exchange_two_nearby_atoms_eV": 1.25}, "structure": {"cell": {"a": 5.584}, "sites": [["Co", "8c", 0.25, 0.25, 0.25], ["Mn", "4a", 0, 0, 0], ["Si", "4b", 0.5, 0.5, 0.5]], "relaxed_in": "r²SCAN", "starting_structure": "a calculated one from the Materials Project"}, "ground_state": {"method": "r²SCAN", "program": "dft", "energy_above_hull_meV_per_atom": 0, "magnetic_order": "ferromagnetic"}, "notes_on_the_results": {"notes": ["The cheapest pair is Mn–Si (2.79 Å), whose exchange takes 1.25 eV.", "The mean distance to the atoms that were nearest to each site goes from 2.42 to 2.37 Å with Si on Mn's site and from 2.42 to 2.44 Å with Mn on Si's site.", "The exchanged atoms' moments: Mn +3.2 μB, against +3.1 on its own site. Each is counted in a sphere whose size follows the atom's shortest bond, so part of a change can come from that.", "A learned potential (PET-OMat) gave DFT its first guesses, and found no other low minimum by pushing the atoms around this pair, leaving aside any in which it goes back. Also relaxed: Co–Mn (2.42 Å), 0.40 eV higher. A further pair was relaxed only with that potential, which puts Co–Si (2.42 Å) higher, though it can misrank them."]}, "run_times": {"this_property": ["The learned potential PET-OMat, relaxations of a supercell with an antisite pair (64 atoms, 3 defect positions): 16 s on 16 vCPUs (Intel Xeon).", "r²SCAN relaxation in a fixed cell, 3 runs (64 atoms, 3×3×3 k-mesh, spin-polarised): from 4.2 min (4 steps) to 37 min (6 steps) on 16 vCPUs (AMD EPYC), summing to 47 min.", "r²SCAN single point, 3 runs (64 atoms, spin-polarised): from 99 s (3×3×3 k-mesh) to 10 min (6×6×6 k-mesh) on 16 vCPUs (AMD EPYC), summing to 15 min.", "r²SCAN single point (64 atoms, 3×3×3 k-mesh, spin-polarised): 27 min on 32 vCPUs (Intel Xeon).", "r²SCAN single point, 2 runs (4 atoms, spin-polarised): 2 s (432 k-points) and 7 s (3,456 k-points) on 4 vCPUs (AMD EPYC).", "r²SCAN single point, with its SCF unconverged (64 atoms, 3×3×3 k-mesh, spin-polarised): 6.6 min on 16 vCPUs (AMD EPYC).", "Together these used 33 vCPU-hours.", "Its runs, timed or not, include those on the perfect crystal."]}}